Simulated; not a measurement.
{"fragment": "Rh(CH2CHCH2)(CO)2", "formula": "RhC5H5O2", "face": "Rh(211)", "about": "Part of a network of reactions for the thermal atomic layer deposition of Rh on itself. The slab was cut from the crystal at rev-vdW-DF2's lattice (a = 3.811 Å), and is 8.4 Å thick, with its lowest 50% of atoms held. It has (111) terraces three atoms wide, between (100) steps. In rev-vdW-DF2's tests of this slab with Cl, CO and an adatom, a finer k-mesh than the energies' moved an energy of adsorption by up to 0.02 eV (1.3%), a wider cell (where the site was the same) by 0.006 eV (0.4%), and more held layers by 0.03 eV (1.7%), where the percentages are of those energies' mean size. The clean slab has no moment in rev-vdW-DF2, but r²SCAN+rVV10 has a magnetic state that is 2 meV an atom lower, which isn't used.", "method": "Plane-wave PAW DFT. rev-vdW-DF2 made the structures and vibrations, from starts that learned potentials proposed, and r²SCAN+rVV10, optB88-vdW and RPBE are single points on those structures. optB88-vdW is close kin to rev-vdW-DF2, so their agreement shows little, and RPBE has no dispersion, so it binds large fragments too weakly. A star marks what is adsorbed. Each fragment is alone in its cell on a clean face, where a film that grows is crowded and rough. Energies are electronic, with no zero-point energy unless they say so. The slab is Rh72, with its lowest 36 atoms held, in a cell of 1.07 nm² by 25 Å, with a dipole correction. Its k-mesh is 2×2 shifted for structures and 3×3 for energies, which are extrapolated from a Gaussian smearing of 0.2 eV. Each energy had a search for lower electronic states. rev-vdW-DF2's also tested for a magnet, and the other methods have spin only where it found one. Free molecules and solids were relaxed in rev-vdW-DF2 too, in cells and meshes of their own, and each method has one cutoff for them and the slab. Atoms count as bonded within 1.22 times the sum of their covalent radii plus 0.1 Å, and hollows of different stacking aren't told apart. Wavenumbers are with the slab held still, so by the reduced mass the stretch of a bond to one of its atoms is too low, by up to about half where that atom is much the lighter.", "search": "The learned potential PET-MAD relaxed 112 starts, which were made by bringing the free molecule down onto the face, and as that could put its centre on the slab, 72 more that were docked. It then tried 96 changes to the lowest. Another learned potential relaxed 144 more starts. DFT relaxed 5 of the proposed structures.", "known_errors": ["Against 9 binding energies of H, O and small molecules on Ru, Rh and Ir, derived from measurements, the mean absolute error was 0.33 eV (29% of the mean size) in rev-vdW-DF2, 0.49 (43%) in r²SCAN+rVV10, 0.33 (29%) in optB88-vdW and 0.29 (25%) in RPBE. In rev-vdW-DF2, all of them were too strong. RPBE's error is mostly that of NH₃ and two alkanes, which it binds too weakly or not at all. In rev-vdW-DF2, 7 differences between them of over 0.2 eV (0.61 on average) were 25% off, and 100% had the right sign. So rev-vdW-DF2 missed our pass mark (0.2 eV and 25%, with differences under 50% off and 85% right in sign). Trends between faces are barely tested. No measured case had a halogen, a precursor or a large ligand, or was on Mo or a compound.", "In all 26 whole reactions that were checked against tabulated enthalpies (of metal halides, carbonyls and RuO₄), all four methods put the way from the gaseous precursor to the film too far uphill, by a mean 1.6 to 1.9 eV a molecule (47% to 57% of the mean size). Their spread doesn't show this error, and how it's shared among the steps is unknown.", "A random 75 early fragments were searched again, about three times as hard and from another seed. In rev-vdW-DF2 that found a state over 0.1 eV lower (3% of a mean formation energy) in 6 of them, by at most 0.8 eV. The larger ones among them had had about 50 to 65 starts on PET-MAD, where later ones have 112."], "first_starts_that_became_something_else_on_PET-MAD": {"Rh(CH2CHCH2)(CO)* + CO*": 4, "Rh(CH2CCH2)(CO)2* + H*": 4, "Rh(CO)2* + CH2CHCH2*": 2, "Rh(CH2CHCH)(CO)2* + H*": 1}, "adsorption_energy_eV": {"reaction": "Rh(CH2CHCH2)(CO)2(g) → Rh(CH2CHCH2)(CO)2*", "rev-vdW-DF2": -4.3, "r²SCAN+rVV10": -4.9, "optB88-vdW": -4.17, "RPBE": -2.3, "range": "2.60 eV, 66% of their mean size (0.73 eV without RPBE)", "signs": "agree"}, "formation_energy_eV": {"reaction": "Rh(solid) + 5 CH4(g) + 2 H2O(g) → Rh(CH2CHCH2)(CO)2* + 9.5 H2(g)", "rev-vdW-DF2": 3.38, "r²SCAN+rVV10": 3.71, "optB88-vdW": 3.27, "RPBE": 5.42, "range": "2.15 eV, 54% of their mean size (0.44 eV without RPBE)", "signs": "agree"}, "desorption": {"about": "Whole, by detailed balance with an ideal gas, assuming that every collision sticks with no barrier, on 15 sites a nm². It may react sooner. The adsorbate's atoms vibrate harmonically on a rigid slab, with imaginary modes and those under 50 cm⁻¹ raised to that, which understates the entropy of what is loosely bound.", "°C": [200, 300, 400], "rev-vdW-DF2_zero_point_change_on_adsorbing_eV": -0.06, "free_energy_of_adsorption_at_10_Pa_eV": {"rev-vdW-DF2": [-2.91, -2.61, -2.33], "r²SCAN+rVV10": [-3.51, -3.22, -2.93], "optB88-vdW": [-2.78, -2.49, -2.2], "RPBE": [-0.91, -0.62, -0.33]}, "log10_rate_constant_per_s": {"rev-vdW-DF2": [-27.2, -19.3, -13.7], "r²SCAN+rVV10": [-33.7, -24.6, -18.3], "optB88-vdW": [-25.9, -18.2, -12.8], "RPBE": [-5.9, -1.7, 1.2], "range": [27.8, 22.9, 19.5], "range_without_RPBE": [7.8, 6.4, 5.5]}}, "in_rev-vdW-DF2": {"bonded": "Rh to 5 Rh; C to 2 Rh; H to 1 Rh; C to 1 Rh (×3)", "bonds_to_the_slab_Å": {"Rh1–Rh(s)": [2.64, 2.67, 2.69, 2.72, 2.72], "C2–Rh(s)": [2.19, 2.3], "H3–Rh(s)": [2.01], "C5–Rh(s)": [2.25], "C10–Rh(s)": [2.02], "C12–Rh(s)": [2.0]}, "own_bonds_Å": {"C2–C5": 1.44, "Rh1–C7": 2.14, "C5–C7": 1.44, "Rh1–C10": 2.01, "C10–O11": 1.18, "Rh1–C12": 2.01, "C12–O13": 1.18}, "bader_charge_e": -0.36, "bader_charges_e": {"Rh1": 0.3, "C2": -0.19, "C5": -0.06, "C7": -0.09, "C10": 0.83, "O11": -1.1, "C12": 0.81, "O13": -1.09}, "work_function_eV": {"clean": 5.15, "with_it": 5.09}, "d_band_centre_of_the_bonded_atoms_when_clean_eV": -1.73, "largest_move_of_a_slab_atom_Å": 0.22, "wavenumbers_cm-1": "33 47 75 91 112 132 150 166 193 203 305 313 351 357 369 376 390 414 420 484 691 715 892 920 945 969 1018 1174 1191 1328 1374 1435 1779 1806 2583 2984 3035 3052 3072", "poses_and_their_eV_above_it_on_the_structures_mesh": [["Rh to 5 Rh; C to 2 Rh; H to 1 Rh; C to 1 Rh (×3)", 0.0], ["Rh to 5 Rh; C to 2 Rh; H to 1 Rh; C to 1 Rh (×2)", 0.01], ["Rh to 5 Rh; C to 1 Rh (×4)", 0.03], ["Rh to 5 Rh; C to 1 Rh (×4)", 0.19]], "structure_Å": "Rh1 0.00 0.00 0.88; C2 0.50 -3.56 1.86; H3 1.62 -3.71 1.97; H4 -0.07 -4.44 2.16; C5 0.03 -2.29 2.33; H6 -0.96 -2.30 2.81; C7 0.82 -1.11 2.53; H8 1.90 -1.21 2.35; H9 0.57 -0.50 3.40; C10 1.12 1.55 1.49; O11 1.49 2.08 2.48; C12 -1.84 0.38 1.59; O13 -2.28 1.02 2.49; Rh(s) -1.06 0.95 -1.43; Rh(s) 1.06 -0.79 -1.44; Rh(s) 1.37 1.79 -0.50; Rh(s) -0.39 -2.55 0.13; Rh(s) -2.49 -0.75 0.09; Rh(s) 1.74 -4.22 0.03"}, "run_times": ["a search for a fragment's poses with the learned potential PET-MAD (85 atoms): 1,250 s on 16 vCPUs (AMD EPYC).", "relaxations with a learned potential, and not DFT (85 atoms): 54 s on one shared H100.", "rev-vdW-DF2 relaxation of a slab, 6 runs (72 to 85 atoms): 34 to 976 s each on 16 vCPUs (AMD EPYC, Intel Xeon).", "rev-vdW-DF2 single point on a slab, with a search for lower electronic states, 4 runs (72 to 85 atoms): 25 to 1,181 s each on 16 vCPUs (AMD EPYC, Intel Xeon).", "r²SCAN+rVV10 single point on a slab, with a search for lower electronic states, 2 runs (72 to 85 atoms): 122 to 774 s each on 16 vCPUs (AMD EPYC).", "optB88-vdW single point on a slab, with a search for lower electronic states, 2 runs (72 to 85 atoms): 38 to 132 s each on 16 vCPUs (AMD EPYC, Intel Xeon).", "RPBE single point on a slab, with a search for lower electronic states, 2 runs (72 to 85 atoms): 29 to 50 s each on 16 vCPUs (AMD EPYC, Intel Xeon).", "rev-vdW-DF2 force constants of an adsorbate by finite differences in the DFT code, 3 runs (85 atoms): 521 to 1,724 s each on 16 vCPUs (AMD EPYC, Intel Xeon)."]}